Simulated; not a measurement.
{"formula": "Sr4MnSn3O12", "space_group": "Im-3m", "property": "electronic permittivity and Born charges", "method": {"name": "HSE06 perturbation theory, with the ions held, on the structure from r²SCAN+U (U = 1.7 eV on Mn), in its magnetic order and averaged over that order's domains", "program": "dft", "known_error": "In our tests of HSE06 on 15 magnetic insulators, beside four in which it gave no value or didn't finish, the electronic permittivity was typically 6% from the measured one, and no crystal's mean error was much over 10%, except in two compounds of Eu, whose values were 20 and 51% too high."}, "notes": ["The indices and the reflectance, at normal incidence, hold well below the gap and above the vibrations, and the polarisability is by Clausius and Mossotti's relation.", "Tensors have x along a and y in the plane of a and b, and a Born tensor is that of the atom at its site's listed position, with a row for each direction of the field. An element's sites are numbered in the structure's order.", "The values leave out spin–orbit coupling.", "The remaining notes are on the crystal's structure and ground state.", "In our tests on oxides, the gap in r²SCAN with a U missed measured ones by 0.5 eV on average, and was about as often too wide as too narrow.", "r²SCAN+U can choose the wrong magnetic order, or give one to a crystal that really has none."], "caution": "Some of these results are doubtful; see the notes after them.", "values": {"electronic_permittivity": 4.3, "refractive_index": 2.07, "principal_refractive_indices": [2.074, 2.074, 2.074], "birefringence": 0.0, "reflectance_below_the_gap": 0.122, "electronic_polarisability_Å3_per_formula_unit": 32.0, "electronic_permittivity_tensor": [[4.3, 0, 0], [0, 4.3, 0], [0, 0, 4.3]], "born_charges_e": [{"site": "Sr", "mean": 2.56, "tensor": [[2.56, 0.2, 0.2], [0.2, 2.56, 0.2], [0.2, 0.2, 2.56]]}, {"site": "Mn", "mean": 4.69}, {"site": "Sn", "mean": 4.74, "tensor": [[5.64, 0, 0], [0, 4.29, 0], [0, 0, 4.29]]}, {"site": "O1", "mean": -2.38, "tensor": [[-3.21, 0, 0], [0, -1.97, 0], [0, 0, -1.97]]}, {"site": "O2", "mean": -2.47, "tensor": [[-4.36, 0, 0], [0, -1.53, 0], [0, 0, -1.53]]}]}, "structure": {"cell": {"a": 7.995}, "sites": [["Sr", "8c", 0.25, 0.25, 0.25], ["Mn", "2a", 0, 0, 0], ["Sn", "6b", 0, 0.5, 0.5], ["O", "12d", 0.25, 0, 0.5], ["O", "12e", 0.2412, 0, 0]], "relaxed_in": "r²SCAN+U (U = 1.7 eV on Mn)", "starting_structure": "a calculated one from the Alexandria database"}, "ground_state": {"method": "r²SCAN+U", "program": "dft", "energy_above_hull_meV_per_atom": 48, "magnetic_order": "antiferromagnetic", "kind_of_order_is_decided_in_this_method": false}, "notes_on_the_results": {"notes": ["The structure's stability wasn't tested in HSE06. In r²SCAN+U a vibration at Γ is imaginary, at 128i cm⁻¹.", "The remaining notes are on the crystal's structure and ground state.", "The magnetic order is undecided, since the lowest states are too close to rank with confidence.", "The gap depends on the order: in r²SCAN+U and on the same k-points, another state, with a net moment of 3.0 μB per formula unit, has a gap that is 0.13 eV narrower."]}, "run_times": {"this_property": ["HSE06 single point (40 atoms, 16 k-points, spin-polarised): 88 s on 16 vCPUs (Intel Xeon).", "HSE06 DFPT permittivity and Born charges with their ground state (40 atoms, 16 k-points, further k-points of its own for the field's response, spin-polarised): 12 min on 32 vCPUs (Intel Xeon).", "Together these used 6.8 vCPU-hours."]}}